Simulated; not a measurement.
{"formula": "SrCaTe2", "space_group": "R-3m", "property": "electric field gradients and quadrupole couplings", "method": {"name": "r²SCAN+rVV10", "program": "dft", "known_error": "In our tests on 74 crystals, 83 quadrupole couplings of various elements lay typically 10% from the measured ones, and within 25% four times in five, though small ones can be far off."}, "notes": ["The gradients are for atoms at rest. Vzz is the tensor's principal value of largest size. A coupling is the size of eQVzz/h, for the isotope's tabulated quadrupole moment Q (Stone, IAEA, INDC(NDS)-0833, 2021).", "Spin–orbit coupling is left out, which can move the gradients at and beside Te. In our tests it moved some heavy elements' by next to nothing, and Bi's in Bi₂Se₃ by over half.", "The remaining notes are on the crystal's structure and ground state.", "The gap in r²SCAN+rVV10 is typically 20 to 30% too narrow, by our tests.", "With spin–orbit coupling a gap in r²SCAN+rVV10 is usually too narrow, so it needn't be nearer the real one than the gap without."], "structure": {"cell": {"a": 4.599, "c": 22.555}, "sites": [["Sr", "3a", 0, 0, 0], ["Ca", "3b", 0, 0, 0.5], ["Te", "6c", 0, 0, 0.2458]], "relaxed_in": "r²SCAN+rVV10", "starting_structure": "a calculated one from the Alexandria database"}, "values": {"sites": {"Sr": {"Vzz_1e21_V_per_m2": -0.39, "asymmetry": 0.0, "isotope": "87Sr", "quadrupole_coupling_size_MHz": 2.9, "highest_NQR_line_MHz": 0.483}, "Ca": {"Vzz_1e21_V_per_m2": 0.155, "asymmetry": 0.0, "Vzz_axis": "along c", "isotope": "43Ca", "quadrupole_coupling_size_MHz": 0.153, "highest_NQR_line_MHz": 0.033}, "Te": {"Vzz_1e21_V_per_m2": -0.128, "asymmetry": 0.0}}}, "ground_state": {"method": "r²SCAN+rVV10", "program": "dft", "energy_above_hull_meV_per_atom": 6, "magnetic_order": "none"}, "run_times": {"this_property": ["r²SCAN+rVV10 single point with electric field gradients (4 atoms, 256 k-points): 8 s on 4 vCPUs (AMD EPYC)."]}}